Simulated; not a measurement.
{"material": "amorphous Al₀.₈Sc₀.₂O₀.₉₁N₀.₃₉ on GaN", "family": "amorphous insulators on GaN and silicon carbide", "design": {"channel": "GaN", "host": "Al", "guest": "Sc", "share": 0.2, "nitrogen": 0.3}, "what": "one cell of amorphous Al₀.₈Sc₀.₂O₀.₉₁N₀.₃₉", "formula": "Al44Sc11N21O51", "method": "Quenched from the melt with the learned potential PET-MAD, which also gave the vibrations, and relaxed with its cell in r²SCAN (our DFT code). The gap with vibrations is from one snapshot, so its difference from the gap at rest is noisy. A gap is at Γ. It passes over one filled level for every 20 anions, and up to as many empty ones that are spread over fewer than ten atoms. The optical permittivity is from r²SCAN in VASP.", "check_against_measurements": {"summary": "Barriers for holes were compared with 18 photoemission values from three groups, mostly of simple oxides on GaN. A change of insulator within one group's values was 0.63 eV off, against 1.03 eV for predicting no change, but among the metal oxides alone it was hardly better than predicting no change. Barriers for electrons failed the same check (1.6 eV off, no better than no change), and oxynitrides, the interface's own dipole and the other properties are unchecked.", "properties": {"barrier for holes": {"bar": "missed, with an error in a change of 0.63 eV, where 0.5 was allowed and predicting no change gives 1.03", "least_change_taken_as_resolved": "0.65 eV"}}, "failed": {"barrier for electrons": "an error in a change of 1.63 eV, against a bar of 0.50 and 1.60 for predicting no change"}}, "known_limit": "Against 12 measured cases on GaN and SiC, ten of this method's conduction edges were within about 0.8 eV, as often high as low. MgO's was about 3 eV too low, and that of an oxide of Al and Ti 1.5 eV too high. So a change in the barrier for electrons between insulators was no better than predicting none.", "caveats": ["By our own rule, a cell is partly crystallised if its cations' strongest Bragg peak is over half a perfect crystal's. Glassy ones have 0.15 to 0.4 of it, and some lie between.", "The hybrid's gaps of these glasses can miss those of real films by about 2 eV either way. Silica's is 9.9 eV against a measured 8.9 (Afanas'ev and Stesmans, 2000), and MgO's barriers on GaN are 2.3 eV for holes and 0.1 for electrons, against a measured 1.2 and 2.8 (Supardan and colleagues, 2019)."], "quench_ps": 13.8, "partly_crystallised": false, "gap_ev": {"r2scan": 3.31, "hse06": 4.211, "dielectric_dependent_pbe0": 5.159, "dielectric_dependent_pbe0_with_vibrations": 5.067}, "cations": {"Al": {"anions_around": 4.25, "median_bond_angstrom": 1.827}, "Sc": {"anions_around": 5.545, "median_bond_angstrom": 2.133}}, "largest_force_left_ev_angstrom": 0.026, "structure_from_learned_potential": {"lattice_angstrom": [[11.352, 0.0, 0.0], [0.0, 11.352, 0.0], [0.0, 0.0, 11.352]], "sites_fractional": [["Sc", 0.1434, 0.3133, 0.207], ["N", 0.9537, 0.5236, 0.4607], ["Sc", 0.8461, 0.7551, 0.942], ["O", 0.5405, 0.2536, 0.091], ["Al", 0.6018, 0.453, 0.8748], ["Sc", 0.9045, 0.3501, 0.5582], ["Sc", 0.4038, 0.4275, 0.6896], ["Al", 0.0047, 0.7027, 0.1392], ["Al", 0.6657, 0.6596, 0.7632], ["O", 0.5693, 0.9171, 0.8041], ["O", 0.5936, 0.7131, 0.9165], ["O", 0.9647, 0.8589, 0.0848], ["Al", 0.5552, 0.6259, 0.0462], ["Al", 0.8148, 0.4907, 0.0035], ["O", 0.5695, 0.5421, 0.747], ["Al", 0.6166, 0.3868, 0.1679], ["O", 0.7595, 0.0898, 0.4408], ["Sc", 0.3025, 0.8987, 0.556], ["N", 0.7435, 0.4678, 0.2472], ["Al", 0.7586, 0.2565, 0.7944], ["N", 0.0427, 0.2334, 0.5731], ["O", 0.6942, 0.5061, 0.5158], ["O", 0.2028, 0.8124, 0.6846], ["Al", 0.5493, 0.9989, 0.4173], ["O", 0.3471, 0.7702, 0.8912], ["O", 0.4137, 0.9218, 0.4053], ["Al", 0.3585, 0.4539, 0.9866], ["N", 0.8533, 0.644, 0.0926], ["N", 0.3538, 0.1774, 0.4565], ["O", 0.8249, 0.3248, 0.4015], ["O", 0.5067, 0.3907, 0.289], ["Al", 0.9936, 0.0833, 0.5994], ["Al", 0.8429, 0.9878, 0.0933], ["O", 0.9419, 0.8296, 0.7899], ["O", 0.32, 0.0378, 0.6648], ["N", 0.0735, 0.6083, 0.7554], ["Al", 0.7248, 0.0924, 0.5953], ["Al", 0.2822, 0.7157, 0.0411], ["O", 0.0719, 0.0353, 0.7326], ["O", 0.2173, 0.4678, 0.9093], ["N", 0.3036, 0.8254, 0.1607], ["O", 0.16, 0.1867, 0.3285], ["Al", 0.9235, 0.6958, 0.4182], ["O", 0.5561, 0.1324, 0.3335], ["Al", 0.0984, 0.5505, 0.3929], ["Sc", 0.6283, 0.0222, 0.9382], ["N", 0.5682, 0.0304, 0.5776], ["O", 0.4534, 0.2474, 0.6886], ["Al", 0.8467, 0.8401, 0.6495], ["O", 0.9624, 0.3929, 0.7214], ["Al", 0.5947, 0.138, 0.1813], ["O", 0.3865, 0.1427, 0.9194], ["Al", 0.3607, 0.5883, 0.4544], ["O", 0.0673, 0.2931, 0.0401], ["Al", 0.1859, 0.3212, 0.954], ["Al", 0.803, 0.4994, 0.3972], ["Sc", 0.9215, 0.0121, 0.8282], ["O", 0.0145, 0.0361, 0.4502], ["O", 0.6873, 0.0407, 0.1058], ["O", 0.9704, 0.2473, 0.2382], ["O", 0.6297, 0.1753, 0.8463], ["N", 0.773, 0.6663, 0.3724], ["N", 0.8458, 0.0062, 0.6579], ["Al", 0.5689, 0.8837, 0.6536], ["Al", 0.3447, 0.9603, 0.0809], ["N", 0.4546, 0.3862, 0.8755], ["O", 0.3255, 0.5913, 0.704], ["Al", 0.9269, 0.5289, 0.7858], ["Al", 0.3907, 0.209, 0.069], ["O", 0.7058, 0.2429, 0.2327], ["N", 0.5188, 0.6401, 0.4372], ["N", 0.3822, 0.0874, 0.1726], ["Al", 0.4913, 0.827, 0.9017], ["Sc", 0.2287, 0.068, 0.8185], ["O", 0.8393, 0.3404, 0.0675], ["Al", 0.1009, 0.5709, 0.919], ["Al", 0.0335, 0.8829, 0.4393], ["Al", 0.4667, 0.2652, 0.3836], ["N", 0.2923, 0.3329, 0.0778], ["O", 0.1894, 0.8757, 0.4118], ["O", 0.1689, 0.4207, 0.3437], ["O", 0.8771, 0.1879, 0.8652], ["Sc", 0.4849, 0.762, 0.304], ["O", 0.5975, 0.6934, 0.1782], ["O", 0.2057, 0.598, 0.5052], ["Al", 0.4826, 0.234, 0.8385], ["Al", 0.9332, 0.2321, 0.0055], ["O", 0.4297, 0.8093, 0.649], ["Al", 0.0559, 0.7584, 0.6997], ["Al", 0.2127, 0.7678, 0.2884], ["O", 0.7658, 0.2372, 0.6408], ["N", 0.6899, 0.7695, 0.6327], ["O", 0.1138, 0.0062, 0.2221], ["Al", 0.5601, 0.4636, 0.4381], ["O", 0.9018, 0.8537, 0.3634], ["N", 0.9757, 0.7847, 0.5601], ["N", 0.1287, 0.6749, 0.0339], ["O", 0.3261, 0.6697, 0.3269], ["N", 0.2217, 0.3867, 0.6438], ["O", 0.2072, 0.9859, 0.9849], ["O", 0.9653, 0.493, 0.9352], ["O", 0.1612, 0.2325, 0.8301], ["N", 0.636, 0.4904, 0.0319], ["Al", 0.1843, 0.5413, 0.6529], ["Al", 0.6673, 0.6669, 0.4953], ["Al", 0.8385, 0.331, 0.2283], ["O", 0.7446, 0.3961, 0.8504], ["Al", 0.7914, 0.959, 0.3495], ["N", 0.8066, 0.6278, 0.8244], ["O", 0.3969, 0.5976, 0.0406], ["O", 0.4837, 0.9302, 0.0119], ["O", 0.4123, 0.4441, 0.4987], ["N", 0.0637, 0.6895, 0.2991], ["O", 0.5919, 0.3023, 0.4705], ["O", 0.9651, 0.0725, 0.0264], ["Al", 0.4283, 0.1304, 0.5952], ["Al", 0.326, 0.7364, 0.7412], ["O", 0.6453, 0.902, 0.3455], ["Sc", 0.2818, 0.0526, 0.3166], ["Al", 0.7024, 0.2278, 0.3908], ["Al", 0.0145, 0.1065, 0.2993], ["Al", 0.0808, 0.97, 0.0781], ["Al", 0.0976, 0.3086, 0.7061], ["Sc", 0.2025, 0.2921, 0.4796], ["Al", 0.7428, 0.6298, 0.2159], ["O", 0.7893, 0.9342, 0.9451], ["O", 0.8718, 0.0364, 0.2405]]}, "structure_after_r2scan": {"lattice_angstrom": [[11.165, -0.092, 0.146], [-0.092, 11.587, 0.012], [0.146, 0.012, 11.333]], "sites_fractional": [["Sc", 0.145, 0.3161, 0.2084], ["N", 0.952, 0.5229, 0.4619], ["Sc", 0.8409, 0.7535, 0.9371], ["O", 0.5433, 0.2544, 0.0912], ["Al", 0.6104, 0.4575, 0.8681], ["Sc", 0.9096, 0.3538, 0.555], ["Sc", 0.4008, 0.4295, 0.6927], ["Al", 0.0055, 0.7111, 0.1382], ["Al", 0.6636, 0.6658, 0.7601], ["O", 0.574, 0.9158, 0.8029], ["O", 0.5983, 0.7161, 0.9213], ["O", 0.9693, 0.8645, 0.0855], ["Al", 0.5583, 0.6218, 0.046], ["Al", 0.8196, 0.4932, 0.0527], ["O", 0.5672, 0.5493, 0.7471], ["Al", 0.6205, 0.3812, 0.1622], ["O", 0.7634, 0.091, 0.4377], ["Sc", 0.2985, 0.8972, 0.5606], ["N", 0.7642, 0.4707, 0.228], ["Al", 0.7636, 0.257, 0.7852], ["N", 0.0458, 0.2362, 0.5705], ["O", 0.688, 0.5031, 0.5071], ["O", 0.1981, 0.8066, 0.6883], ["Al", 0.5497, 0.9962, 0.4168], ["O", 0.3499, 0.7684, 0.8927], ["O", 0.4119, 0.9218, 0.4067], ["Al", 0.3586, 0.4534, 0.9865], ["N", 0.8527, 0.6563, 0.0953], ["N", 0.3522, 0.1772, 0.4584], ["O", 0.8207, 0.3317, 0.3998], ["O", 0.5122, 0.3889, 0.2899], ["Al", 0.9961, 0.0877, 0.5982], ["Al", 0.8436, 0.9881, 0.0904], ["O", 0.9429, 0.8328, 0.7892], ["O", 0.3218, 0.0354, 0.6656], ["N", 0.0635, 0.6002, 0.7604], ["Al", 0.728, 0.0882, 0.5935], ["Al", 0.282, 0.7129, 0.0406], ["O", 0.0755, 0.0416, 0.7289], ["O", 0.2135, 0.466, 0.914], ["N", 0.3033, 0.8231, 0.1592], ["O", 0.1663, 0.1924, 0.3274], ["Al", 0.9254, 0.6962, 0.419], ["O", 0.5566, 0.1282, 0.3357], ["Al", 0.0992, 0.5521, 0.3927], ["Sc", 0.63, 0.0262, 0.9341], ["N", 0.5683, 0.0292, 0.5768], ["O", 0.4482, 0.2484, 0.688], ["Al", 0.8456, 0.839, 0.6489], ["O", 0.9604, 0.3867, 0.7249], ["Al", 0.5911, 0.1372, 0.1804], ["O", 0.3886, 0.1456, 0.9183], ["Al", 0.3563, 0.5901, 0.4578], ["O", 0.0628, 0.2939, 0.0428], ["Al", 0.1853, 0.3203, 0.9552], ["Al", 0.8055, 0.4986, 0.3913], ["Sc", 0.9235, 0.0093, 0.8261], ["O", 0.0186, 0.0373, 0.4502], ["O", 0.6902, 0.0491, 0.1006], ["O", 0.9718, 0.2448, 0.246], ["O", 0.6316, 0.1782, 0.8407], ["N", 0.7745, 0.6627, 0.3727], ["N", 0.8471, 0.0028, 0.6559], ["Al", 0.5675, 0.8839, 0.6525], ["Al", 0.3467, 0.9591, 0.0829], ["N", 0.459, 0.3878, 0.8743], ["O", 0.3223, 0.5913, 0.7059], ["Al", 0.8996, 0.5099, 0.7988], ["Al", 0.392, 0.2078, 0.0677], ["O", 0.7021, 0.2449, 0.2376], ["N", 0.5149, 0.6399, 0.4377], ["N", 0.3905, 0.0865, 0.1723], ["Al", 0.4956, 0.827, 0.9044], ["Sc", 0.2327, 0.0723, 0.8198], ["O", 0.8334, 0.3275, 0.0672], ["Al", 0.0922, 0.5664, 0.9199], ["Al", 0.0303, 0.8856, 0.4456], ["Al", 0.4694, 0.2583, 0.3794], ["N", 0.2936, 0.3298, 0.0768], ["O", 0.1869, 0.8774, 0.4118], ["O", 0.1704, 0.4248, 0.3427], ["O", 0.8764, 0.1854, 0.8599], ["Sc", 0.4844, 0.7612, 0.3071], ["O", 0.5961, 0.6875, 0.1799], ["O", 0.2004, 0.5951, 0.51], ["Al", 0.4849, 0.2384, 0.8355], ["Al", 0.9316, 0.2286, 0.999], ["O", 0.4266, 0.8102, 0.6489], ["Al", 0.0493, 0.7467, 0.7025], ["Al", 0.2116, 0.77, 0.2907], ["O", 0.7712, 0.2312, 0.6319], ["N", 0.6866, 0.7703, 0.628], ["O", 0.1202, 0.0153, 0.219], ["Al", 0.5525, 0.4592, 0.4386], ["O", 0.9, 0.8553, 0.369], ["N", 0.9749, 0.7798, 0.561], ["N", 0.1264, 0.6704, 0.0321], ["O", 0.3222, 0.6736, 0.3328], ["N", 0.2201, 0.3881, 0.6484], ["O", 0.2133, 0.9873, 0.9846], ["O", 0.9496, 0.4932, 0.9478], ["O", 0.1599, 0.2321, 0.8325], ["N", 0.6418, 0.4886, 0.0283], ["Al", 0.1782, 0.5386, 0.6585], ["Al", 0.6642, 0.6624, 0.4956], ["Al", 0.8408, 0.3235, 0.2287], ["O", 0.7484, 0.4014, 0.8175], ["Al", 0.7941, 0.9605, 0.349], ["N", 0.8067, 0.6369, 0.8139], ["O", 0.3975, 0.5947, 0.0407], ["O", 0.487, 0.9317, 0.011], ["O", 0.4032, 0.4461, 0.4991], ["N", 0.0623, 0.6891, 0.2992], ["O", 0.5865, 0.2998, 0.4724], ["O", 0.9678, 0.0736, 0.0207], ["Al", 0.4293, 0.1316, 0.5953], ["Al", 0.3227, 0.7341, 0.7436], ["O", 0.6465, 0.9022, 0.3431], ["Sc", 0.2819, 0.0556, 0.3197], ["Al", 0.7026, 0.2271, 0.396], ["Al", 0.0184, 0.1079, 0.3003], ["Al", 0.083, 0.9757, 0.0773], ["Al", 0.0955, 0.305, 0.7089], ["Sc", 0.2099, 0.3002, 0.4798], ["Al", 0.7439, 0.6381, 0.2193], ["O", 0.789, 0.9329, 0.9456], ["O", 0.8758, 0.0344, 0.2373]]}, "run_times": ["r²SCAN and HSE06 on the channel's crystal in our DFT code (4 atoms): 11 s on 16 vCPUs (Intel Xeon).", "melt, quench and vibrations of the glass with PET-MAD, 6 runs (127 atoms): 2,726 to 3,466 s each on 4 vCPUs (AMD EPYC).", "r²SCAN relaxation of the glass in our DFT code, 6 runs (127 atoms): 170 to 368 s each on 16 vCPUs (Intel Xeon).", "levels of the glass in our DFT code, once with HSE06 and twice with dielectric-dependent PBE0, 6 runs (127 atoms): 301 to 495 s each on 16 vCPUs (Intel Xeon).", "melt and quench of the insulator on the channel with PET-MAD, 10 runs (314 atoms): 1,390 to 2,161 s each on 16 vCPUs (AMD EPYC).", "r²SCAN relaxation of the stack in our DFT code, 10 runs (404 atoms): 426 to 884 s each on 16 vCPUs (Intel Xeon)."]}